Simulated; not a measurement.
{"material": "amorphous La₅₉Hf₃₁Pb₅Te₅ oxide", "nominal_atomic_percent": {"Hf": 11.68, "La": 22.22, "O": 62.34, "Pb": 1.88, "Te": 1.88}, "how_its_cells_were_made": "The learned potential PET-MAD-S 1.6 cooled 6 melts of about 99 atoms (starting temperature 4200 to 4500 K) at 93 to 290 K/ps, with its pressure corrected to DFT's, to 45% of their starting temperature, and then to 300 K in a few ps. VASP, in r²SCAN+rVV10 without spin, then relaxed each glass's atoms and volume at 0 K. Springs kept the hot anions from pairing. So fast a quench leaves more disorder than a real glass has, and the composition may really crystallise or unmix.", "cell": "Number 2 of 6. One cell's values scatter about the glass's.", "atoms_in_the_cell": {"Hf": 11, "La": 22, "O": 61, "Pb": 2, "Te": 2}, "structure": {"method": "A learned potential's quench, last relaxed in r²SCAN+rVV10 by our DFT code.", "cubic_cell_side_angstrom": 11.601, "positions_angstrom": {"Hf": [[9.14, 6.76, 7.83], [2.91, 8.45, 10.09], [3.49, 7.26, 7.23], [0.43, 1.46, 7.76], [0.04, 5.44, 1.83], [9.97, 9.24, 1.6], [8.81, 3.34, 7.36], [11.33, 7.5, 10.84], [4.49, 10.65, 0.45], [0.97, 2.42, 2.3], [3.31, 2.9, 7.01]], "La": [[4.13, 9.16, 4.63], [1.69, 4.93, 9.41], [7.14, 10.64, 2.98], [8.79, 3.54, 3.07], [4.52, 10.77, 8.2], [9.22, 7.23, 4.28], [10.58, 11.09, 4.46], [11.5, 4.53, 5.5], [6.18, 7.17, 2.27], [6.4, 4.82, 5.11], [2.89, 0.7, 4.43], [0.39, 8.39, 7.39], [1.02, 11.25, 11.05], [3.01, 5.51, 4.17], [4.01, 2.37, 10.19], [9.33, 11.07, 8.38], [7.17, 9.01, 6.46], [5.24, 2.55, 2.44], [7.16, 8.9, 10.48], [5.94, 5.45, 8.5], [1.55, 8.66, 2.41], [6.42, 1.3, 6.15]], "O": [[6.26, 3.92, 10.36], [10.83, 8.92, 3.58], [3.97, 7.58, 3.01], [2.45, 7.56, 5.52], [11.14, 7.37, 1.37], [1.05, 4.17, 3.3], [1.68, 6.66, 7.97], [2.06, 1.32, 6.53], [7.5, 1.23, 1.6], [4.37, 2.65, 5.32], [6.8, 3.61, 7.05], [4.67, 5.86, 6.36], [2.9, 2.15, 2.54], [9.36, 10.96, 2.42], [4.73, 11.51, 2.3], [6.42, 8.65, 4.19], [10.43, 5.49, 3.44], [7.71, 5.66, 3.38], [2.87, 9.43, 0.45], [9.14, 3.71, 5.43], [7.43, 7.43, 8.73], [4.9, 8.68, 6.85], [6.05, 9.44, 0.98], [8.4, 1.47, 7.75], [6.9, 10.44, 8.32], [8.17, 10.96, 5.2], [10.63, 6.53, 6.31], [8.66, 4.9, 8.61], [11.22, 0.62, 9.39], [9.53, 8.83, 7.41], [4.05, 6.93, 9.25], [1.86, 6.22, 2.11], [4.64, 1.53, 8.0], [10.71, 3.47, 1.64], [3.29, 0.15, 10.67], [0.76, 9.01, 9.93], [9.67, 8.66, 11.19], [2.05, 10.23, 4.05], [0.75, 1.79, 0.38], [2.7, 9.17, 8.2], [3.89, 4.15, 8.54], [8.35, 11.13, 10.9], [11.46, 5.26, 11.34], [2.07, 4.28, 6.18], [10.77, 6.86, 9.07], [1.84, 2.51, 8.85], [4.91, 4.79, 3.14], [2.88, 4.08, 11.35], [0.19, 10.09, 1.19], [7.09, 3.95, 1.3], [4.77, 9.47, 10.22], [11.14, 11.46, 6.8], [7.83, 6.59, 6.21], [6.79, 6.44, 11.47], [4.86, 11.26, 5.63], [6.86, 2.5, 4.06], [10.93, 3.08, 7.43], [8.3, 8.37, 2.29], [1.86, 6.94, 10.97], [5.76, 0.72, 11.17], [0.36, 1.29, 3.73]], "Pb": [[3.55, 5.94, 0.6], [10.79, 3.0, 11.01]], "Te": [[7.58, 1.17, 11.34], [7.63, 4.77, 11.32]]}}, "density": {"method": "The volume that VASP's r²SCAN+rVV10 gave after the learned potential's quench.", "known_error": "It was 4% from the measured density (root mean square) in 45 oxide glasses and dense films.", "g_per_cm3": 7.09}, "thermal_conductivity": {"method": "Calculated by the harmonic theory of Allen and Feldman, in r²SCAN+rVV10 without spin, by our plane-wave PAW DFT code. That relaxed the cell's atoms again at its volume, to 0.003 eV/Å, and found its force constants by perturbation theory, at 500 eV and Γ. They were interpolated to 4×4×4 wavevectors, with the long-ranged forces of the Born charges. A mode's diffusivity sums its couplings to the others by the heat flux, and we gave that sum's delta function a Gaussian's standard deviation of 0.86 meV, which is four spacings of the lower half of the modes. The modes have Bose–Einstein statistics, and the structure is frozen at every temperature. Anharmonicity, the long free paths of sound waves, any electrons' heat and a film's interfaces are left out.", "known_error": "It usually reads low, and it failed its check on films. For about 55 bulk oxide glasses at room temperature, it gave a median 0.8 of the measured value, and 0.65 to 1.1 for eight in ten. About a quarter of those were measured as diffusivities, which we multiplied by our own heat capacities. For 19 oxide and nitride films the median was 0.8 too, but that range was 0.5 to 1.6, and it predicted the changes between one laboratory's films no better than assuming none. In–Zn and In–Ga–Zn oxides read 0.45 to 0.75, and no oxide of Hf or Zr could be checked. Other temperatures are nearly unchecked, and the cold values can be much lower still, as Si₃N₄'s was at 100 K.", "at_300_k_w_per_m_k": 0.667, "along_x_y_and_z_at_300_k_w_per_m_k": [0.687, 0.696, 0.617], "by_temperature_w_per_m_k": {"100 K": 0.38, "150 K": 0.498, "200 K": 0.578, "250 K": 0.631, "300 K": 0.667, "400 K": 0.709, "500 K": 0.731, "600 K": 0.744}}, "dielectric_response": {"method": "Perturbation theory in r²SCAN+rVV10 by our DFT code, on a shifted 2×2×2 mesh, with the ions' part from the harmonic modes at Γ. One soft mode can dominate that part in a cell.", "known_error": "These weren't themselves checked against measurements. In 356 oxide cells both constants were a median 2% above those of a method in VASP, whose static constant erred by about 25% against measured oxides. That one was 1.6 to 1.8 times too high for five of nine films with much La or Zr, and only 0.4 to 0.6 of the four highest measured constants, those of Nb₂O₅, SrTa₂O₆, LaLuO₃ and a bismuth borate.", "electronic_dielectric_constant": 4.29, "static_dielectric_constant": 23.1, "mean_born_charges_e": {"Hf": 4.67, "La": 4.15, "O": -2.53, "Pb": 2.74, "Te": 2.97}}, "notes_on_the_results": {"remarks": ["1 of the 6 melts showed Bragg peaks at first, and ended amorphous only when cooled again, faster."]}, "run_times": ["r²SCAN+rVV10 relaxation, perturbation theory with a field and Allen–Feldman sums in our DFT code (98 atoms): 944 s on 16 vCPUs (AMD EPYC)."]}